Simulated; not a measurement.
{"formula": "Ba3Ga2Ge4O14", "space_group": "P321", "property": "electric field gradients and quadrupole couplings", "method": {"name": "r²SCAN", "program": "dft", "known_error": "In our tests on 74 crystals, 83 quadrupole couplings of various elements lay typically 10% from the measured ones, and within 25% four times in five, though small ones can be far off."}, "notes": ["The gradients are for atoms at rest. Vzz is the tensor's principal value of largest size. A coupling is the size of eQVzz/h, for the isotope's tabulated quadrupole moment Q (Stone, IAEA, INDC(NDS)-0833, 2021). A site's number counts its element's sites in the structure's order.", "The remaining notes are on the crystal's structure and ground state.", "The gap in r²SCAN is typically 20 to 30% too narrow, by our tests."], "caution": "Some of these results are doubtful; see the notes after them.", "structure": {"cell": {"a": 8.617, "c": 5.009}, "sites": [["Ba", "3e", 0.4278, 0, 0], ["Ga", "2d", "1/3", "2/3", 0.5015], ["Ge", "1a", 0, 0, 0], ["Ge", "3f", 0.7559, 0, 0.5], ["O", "2d", "1/3", "2/3", 0.8537], ["O", "6g", 0.0975, 0.2042, 0.7706], ["O", "6g", 0.1649, 0.7177, 0.3532]], "relaxed_in": "r²SCAN", "starting_structure": "a calculated one from the Open Quantum Materials Database"}, "values": {"sites": {"Ba": {"Vzz_1e21_V_per_m2": 16.0, "asymmetry": 0.96, "isotope": "137Ba", "quadrupole_coupling_size_MHz": 91.2, "highest_NQR_line_MHz": 52.1}, "Ga": {"Vzz_1e21_V_per_m2": -7.17, "asymmetry": 0.0, "Vzz_axis": "along c (towards a neighbouring O)", "isotope": "69Ga", "quadrupole_coupling_size_MHz": 29.6, "highest_NQR_line_MHz": 14.8}, "Ge1": {"Vzz_1e21_V_per_m2": -2.85, "asymmetry": 0.0, "isotope": "73Ge", "quadrupole_coupling_size_MHz": 13.5, "highest_NQR_line_MHz": 2.25}, "Ge2": {"Vzz_1e21_V_per_m2": -4.22, "asymmetry": 0.12, "isotope": "73Ge", "quadrupole_coupling_size_MHz": 20.0, "highest_NQR_line_MHz": 3.33}, "O1": {"Vzz_1e21_V_per_m2": 7.53, "asymmetry": 0.0, "isotope": "17O", "quadrupole_coupling_size_MHz": 4.66, "highest_NQR_line_MHz": 1.4}, "O2": {"Vzz_1e21_V_per_m2": 11.6, "asymmetry": 0.5, "isotope": "17O", "quadrupole_coupling_size_MHz": 7.16, "highest_NQR_line_MHz": 2.06}, "O3": {"Vzz_1e21_V_per_m2": 10.1, "asymmetry": 0.23, "isotope": "17O", "quadrupole_coupling_size_MHz": 6.25, "highest_NQR_line_MHz": 1.86}}}, "ground_state": {"method": "r²SCAN", "program": "dft", "energy_above_hull_meV_per_atom": 14, "magnetic_order": "none"}, "notes_on_the_results": {"notes": ["By Löwdin's projections, Ga's p orbital along the axis of Vzz holds 0.45 electrons, and the two across it 0.44 each on average. These counts move charge from anions to cations, so they compare only between sites with like neighbours, and to about 0.03 electron. In our tests an imbalance of under 0.2 electron followed the gradient poorly.", "Where the asymmetry is near 1, Vzz's sign and axis say little."]}, "run_times": {"this_property": ["r²SCAN single point with electric field gradients (23 atoms, 180 k-points): 14 s on 16 vCPUs (AMD EPYC).", "r²SCAN single point (23 atoms, 180 k-points): 18 s on 16 vCPUs (AMD EPYC).", "Together these used 8.5 vCPU-minutes."]}}